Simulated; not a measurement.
{"property": "capture of carriers at a defect's level", "host": "Hf₀.₅Zr₀.₅O₂ in hafnia's polar orthorhombic form, with Hf and Zr in alternate (001) planes", "formula": "HfZrO4", "space_group": "Pc", "defect": "Sc on a site of Hf next to Sr on a site of Hf", "symbol": "Sc_Hf–Sr_Hf", "level": "(0/-1)", "series": ["Capture at the levels of Sc_Hf–Sr_Hf in Hf₀.₅Zr₀.₅O₂ in hafnia's polar orthorhombic form, with Hf and Zr in alternate (001) planes", "Capture at the (0/-1) level of Sc_Hf in Hf₀.₅Zr₀.₅O₂ in hafnia's polar orthorhombic form, with Hf and Zr in alternate (001) planes, alone and with a neighbouring defect", "Capture at the (0/-1) level of Sr_Hf in Hf₀.₅Zr₀.₅O₂ in hafnia's polar orthorhombic form, with Hf and Zr in alternate (001) planes, alone and with a neighbouring defect"], "method": "Every value is calculated by DFT, and not measured, in our plane-wave PAW DFT code. Each is under its method's name: the screened hybrid HSE06; DD-r²SCAN, which is r²SCAN with a share of 1/ε∞ = 0.205 of unscreened exact exchange; the middle-range hybrid HISS; or plain r²SCAN, whose gap is too narrow. The cell has 144 sites, on r²SCAN's lattice, with one mean-value k-point and smooth cutoffs centred on 510 eV (HSE06 and HISS) and 540 eV (DD-r²SCAN and r²SCAN). Each charge's start came from a search of many sites, shapes and spins in r²SCAN and HSE06, on an earlier build. HSE06 relaxed those starts. To find two states that a downhill path joins, one charge's structure is then given the other charge and relaxed. Each method relaxed both states at those spins, and followed each along the line through the minima, with closed shells kept unpolarised. Lower electronic states were searched for at both minima's structures, and not at the other points. The points take a looser SCF tolerance than the default, which moved a test's energy by under 0.2 meV. Where the carrier leaves its orbital on the defect, the difference of the two curves is extended as a straight line. Levels have Kumagai and Oba's correction (Phys. Rev. B 89, 195205), and count from that method's own band edges. The ions beyond the cell are added, as a second vibration that a point charge displaces, to the relaxation energies, Huang–Rhys factors, light, barriers and cross-sections. Cross-sections follow Alkauskas, Yan and Van de Walle (Phys. Rev. B 90, 075202), on each method's anharmonic curves. All take HSE06's electron–phonon coupling with the bands within 26 meV of the edge, uncorrected for the cell's charge, and a point charge's Sommerfeld factor at HSE06's harmonic mean mass. That analysis is by our own code. There is no spin–orbit coupling, dispersion term, vibrational entropy or narrowing of the gap by vibrations.", "lab_check": {"result": "This kind missed most of the marks that were set before it was compared with measurements. Only its levels passed. The figures are HSE06's, mostly for Si, Ge and GaN, and no gate oxide or silicon nitride was checked.", "levels": "Passed in HSE06 and DD-r²SCAN, and missed in the other two. 55 of 57 were found, and missed by 0.13 eV on average (10% of the gap), and by up to 0.67. DD-r²SCAN's missed by 0.13, HISS's by 0.18 and r²SCAN's by 0.28. Differences within a host missed by 0.14 eV, which is 90% of their mean size, though those over 0.2 eV had the right sign in 93% of pairs. The only three in oxides (Ga₂O₃ and ZnO) were all about 0.4 eV too shallow (34 to 71% of their depth). HSE06's gaps of GaN and AlN are 8% too narrow, and the other hybrids' 5 to 16% too wide. Oxides' gaps may be further off.", "relaxation_energies": "Missed. 20 were too large by 0.17 eV on average (53% of the measured mean), as an offset and not a factor, and the other hybrids' were larger still. In GaN about 0.07 eV of that comes from how the measured ones are defined. Changes within a host were good to 28%, and those over 0.1 eV had the right sign in 96% of pairs. Ten phonon energies were 37% too low, largely as they leave out the ions beyond the cell.", "light": "Missed. All 16 energies were too low, by 0.45 eV on average (17%; DD-r²SCAN's missed by 12% and HISS's by 11%) and by up to 1.3 in ZnO, though changes over 0.2 eV within a host all had the right sign. Ten widths in GaN were within 11% on average, but their order was unreliable.", "cross_sections": "Missed badly. 30 of 44 got a value. The 16 that release under three times their relaxation energy were off by a median factor of 10, and by up to 10⁵. The other 14 were off by a median factor of about 6,000, and by up to 10¹⁰ or more, nearly all too low, as were all 7 at attractive centres.", "barriers": "Missed. The cross-sections' own had a value for only 11, which missed by 0.02 eV on average, or as much as their size. Of the 16 classical barriers on the curves, 8 were under 0.1 eV, and the rest were 0.12 to 2.3 eV. So a high barrier or a small cross-section here doesn't show that the real capture is slow."}, "known_error": "A random sample, of 69 levels of 25 defects, was repeated in HSE06 in a cell about twice as large, at one k-point. In gaps over 2 eV the levels moved by 0.3% of the gap on average, the relaxation energies by 1.5% of their mean and the barriers by 5% of theirs. In narrower gaps those were 1.3%, 7% and 27%, the last mostly in a few cases. Cross-sections typically moved under twofold, but at worst by over 10⁵ (in Ge). By the later, fuller set of those repeats, about one in nine distances between the minima, and one in seven Huang–Rhys factors, moved by 10% or more. Searching 26 crossings in all coordinates changed their barriers by about 20% of their mean, and lowered 5 by over 0.1 eV. In a small cell, VASP's HSE06 repeated 172 sums of the two relaxation energies to 0.3% of their mean in the wider gaps, and to 0.5% in the narrower. In one more it ended in another electronic state, and was 55% higher. A barrier that rests on an extended curve is rough. Searching 61 defects again, with three times the random moves, found a lower state at 7 of their 183 stable charges (4%).", "definitions": "Q is the mass-weighted distance along the straight line from the higher charge's minimum (x = 0) to the lower's (x = 1). A charge's relaxation energy is its energy at the other's structure above its own minimum. Its phonon energy is from the cell's curvature along Q about that minimum, and its Huang–Rhys factor counts the phonons in its relaxation. A barrier on the curves is the least classical energy at which the two states meet, with the carrier at its band's edge. Tunnelling or a crossing off the line can make a real activation energy far lower, and a repulsive centre's field adds to it. Marcus's is (released − λ)²/4λ, for the mean relaxation energy λ, where the two are within twofold. A capture is inverted if it releases more than the final charge's relaxation energy. Light's energies are vertical ones, between the level and that band's edge. They're given where they lie in the gap and both charges keep the carrier on the defect, and don't show that it glows. A width is at half height, for a Gaussian. It takes one vibration along the line for all those in the cell, and so is narrower than they would give wherever soft and stiff ones both take part. A cross-section is for direct capture by many phonons alone, into one final structure, and is the coefficient over √(3kT/m), with the density-of-states mass. It leaves out capture through excited or hydrogen-like states, other vibrations, Auger capture and light, so a real one can be far larger. The carrier is taken to be in its band, though many oxides trap holes by themselves. A host's atom between the sites, with an empty site beside it, has sometimes just swung aside by about 1 Å, with its bonds whole. A small v is a vacancy.", "notes_with_values_in_HSE06_unless_they_name_another_method": ["In this host HSE06 traps a hole with no defect, about 0.35 eV from its band's edge. So a defect binds one only by as much as its level is deeper than that.", "Some of these results are doubtful; see the notes after them."], "band_gap_eV": {"HSE06": 5.62, "DD-r²SCAN": 6.33, "HISS": 6.49, "r²SCAN": 4.47}, "level_above_valence_band_eV": {"HSE06": 0.91, "DD-r²SCAN": 1.28, "HISS": 1.37, "r²SCAN": 0.27}, "distance_between_the_minima_u½Å": {"HSE06": 3.14, "DD-r²SCAN": 3.13, "HISS": 3.15, "r²SCAN": 2.89}, "longest_move_of_an_atom_Å": {"HSE06": 0.22, "DD-r²SCAN": 0.23, "HISS": 0.23, "r²SCAN": 0.2}, "part_of_each_relaxation_energy_from_ions_beyond_the_cell_eV": 0.29, "states": [{"charge": 0, "net_spin_μB": 1, "structure_in_HSE06": "One Sr lies on a 7-fold site of Hf, with 8 O at 2.31 to 3.12 Å. One Sc lies 0.30 Å from a 7-fold site of Hf, with 7 O at 2.01 to 2.27 Å. Those two atoms are 3.89 Å apart. Of the host's other atoms, these have drawn together: O–O from 2.72 to 1.46 Å.", "relaxation_is_a_rough_one_from_an_extended_curve_in": "HSE06, DD-r²SCAN and r²SCAN", "relaxation_energy_eV": {"HSE06": 1.21, "DD-r²SCAN": 1.31, "HISS": 1.41, "r²SCAN": 0.89}, "phonon_energy_meV": {"HSE06": 31, "DD-r²SCAN": 32, "HISS": 33, "r²SCAN": 27}, "Huang_Rhys_factor": {"HSE06": 33.0, "DD-r²SCAN": 36.0, "HISS": 38.0, "r²SCAN": 26.0}}, {"charge": -1, "net_spin_μB": 0, "structure_in_HSE06": "One Sr lies on a 7-fold site of Hf, with 8 O at 2.25 to 3.13 Å. One Sc lies 0.30 Å from a 7-fold site of Hf, with 7 O at 2.01 to 2.25 Å. Those two atoms are 3.90 Å apart. Of the host's other atoms, these have drawn together: O–O from 2.72 to 1.46 Å.", "relaxation_energy_eV": {"HSE06": 1.62, "DD-r²SCAN": 1.64, "HISS": 1.72, "r²SCAN": 1.35}, "phonon_energy_meV": {"HSE06": 33, "DD-r²SCAN": 34, "HISS": 34, "r²SCAN": 32}, "Huang_Rhys_factor": {"HSE06": 44.0, "DD-r²SCAN": 44.0, "HISS": 45.0, "r²SCAN": 36.0}}], "electron_capture": {"reaction": "Sc_Hf–Sr_Hf(0) + e⁻ → Sc_Hf–Sr_Hf(-1)", "centre": "neutral", "energy_released_eV": {"HSE06": 4.71, "DD-r²SCAN": 5.05, "HISS": 5.13, "r²SCAN": 4.2}, "barrier_rests_on_an_extended_curve_in": "r²SCAN", "Marcus's_barrier_eV": {"HSE06": 1.92, "DD-r²SCAN": 2.17, "HISS": 2.03, "r²SCAN": 2.12}, "emitted_light_eV": {"HSE06": 3.09, "DD-r²SCAN": 3.41, "HISS": 3.41, "r²SCAN": 2.85}, "its_width_at_0_K_eV": {"HSE06": 0.64, "DD-r²SCAN": 0.64, "HISS": 0.66, "r²SCAN": 0.61}, "direct_multiphonon_cross_section_at_300_K_cm²": {"HSE06": "under 1e-24", "DD-r²SCAN": "under 1e-24", "HISS": "under 1e-24", "r²SCAN": "under 1e-24"}, "in_HSE06": {"coupling_eV_per_u½Å": 0.014, "coupling_taken_at": "Sc_Hf–Sr_Hf(0)", "Sommerfeld_factor_at_300_K": 1.0}}, "hole_capture": {"reaction": "Sc_Hf–Sr_Hf(-1) + h⁺ → Sc_Hf–Sr_Hf(0)", "centre": "attractive", "energy_released_eV": {"HSE06": 0.91, "DD-r²SCAN": 1.28, "HISS": 1.37, "r²SCAN": 0.27}, "barrier_rests_on_an_extended_curve_in": "HSE06, DD-r²SCAN and r²SCAN", "barrier_on_the_curves_eV": {"HSE06": 0.02, "DD-r²SCAN": 0.0, "HISS": 0.0}, "Marcus's_barrier_eV": {"HSE06": 0.05, "DD-r²SCAN": 0.01, "HISS": 0.01, "r²SCAN": 0.16}, "absorbed_light_that_frees_the_carrier_eV": {"HSE06": 2.53, "DD-r²SCAN": 2.93, "HISS": 3.08, "r²SCAN": 1.62}, "doubts_on_the_cross_section": "A value over 1.7e-14 cm² passes what s-wave scattering allows at 300 K, so it only shows that the capture is very fast.", "direct_multiphonon_cross_section_at_300_K_cm²": {"HSE06": 8.7e-14, "DD-r²SCAN": 1.9e-13, "HISS": 2e-13, "r²SCAN": 2.1e-15}, "its_range_among_the_hybrids_in_decades": 0.4, "in_HSE06": {"coupling_eV_per_u½Å": 0.027, "coupling_taken_at": "Sc_Hf–Sr_Hf(0)", "Sommerfeld_factor_at_300_K": 9.0, "coefficient_at_300_K_cm³_per_s": 6.4e-07, "cross_section_cm²": {"150 K": 1.7e-13, "450 K": 5.8e-14}, "its_activation_energy_near_300_K_eV": -0.02}}, "agreement_between_methods": {"the_level_lies": {"in the gap's lower half": "HSE06, DD-r²SCAN, HISS and r²SCAN"}, "the_lower_barrier_on_the_curves_is": {"the hole's": "HSE06, DD-r²SCAN, HISS and r²SCAN"}, "the_electron's_capture_is": {"inverted": "HSE06, DD-r²SCAN, HISS and r²SCAN"}, "the_hole's_capture_is": {"not inverted": "HSE06, DD-r²SCAN, HISS and r²SCAN"}, "range_of_λ_among_the_hybrids_as_percent_of_its_mean": 10}, "atoms_in_HSE06": {"orbital_that_takes_the_carrier": "By Löwdin's projections at x = 0.5 and one k-point, which can make like atoms differ, it has 52% on O8 (mostly p) and 26% on O14 (mostly p), and 8% on the half of the atoms that is furthest from the defect.", "bonds_and_near_distances_that_change_most_Å_from_0_to_-1": ["O8–O14 2.08 → 2.41", "O14–Zr2 2.189 → 2.059", "Zr1–O8 2.118 → 1.994", "Zr1–O13 2.167 → 2.288", "Hf1–O15 2.061 → 2.149", "O8–Hf1 2.108 → 2.030", "O8–Sr1 2.314 → 2.246"], "columns": "atom | place at x = 0, in Å from the defect's middle | move to x = 1, in Å | moments at x = 0 and 1, in μB | Bader charges likewise", "nearest_atoms": ["Sr1 | -1.33 1.42 -0.06 | 0.01 0.04 0.02 | 0.04 0.00 | 1.61 1.60", "Sc1 | 1.33 -1.42 0.06 | -0.01 0.00 0.01 | 0.00 0.00 | 2.14 2.14", "O1 | -0.11 -2.19 1.24 | -0.01 -0.01 0.01 | 0.00 0.00 | -1.38 -1.38", "O2 | 1.31 0.39 -0.90 | -0.01 0.00 0.00 | 0.00 0.00 | -0.74 -0.74", "O3 | 2.58 -2.59 1.22 | 0.00 0.00 0.01 | 0.00 0.00 | -1.38 -1.38", "O4 | 2.44 -2.53 -1.36 | -0.01 0.00 0.01 | 0.00 0.00 | -1.39 -1.40", "O5 | 1.87 -0.19 1.80 | -0.02 0.00 0.01 | 0.00 0.00 | -1.36 -1.36", "O6 | 2.73 0.06 -0.84 | -0.01 0.00 0.00 | 0.00 0.00 | -0.77 -0.78", "O7 | -0.25 -2.18 -1.37 | -0.01 0.00 0.03 | 0.00 0.00 | -1.39 -1.39", "O8 | -2.21 -0.59 -0.81 | -0.05 0.20 -0.09 | 0.57 0.00 | -1.00 -1.37", "O9 | -2.81 2.63 1.26 | 0.00 0.02 0.02 | 0.00 0.00 | -1.37 -1.37", "O10 | -0.71 0.48 2.05 | 0.00 0.02 0.02 | 0.00 0.00 | -1.35 -1.35", "O11 | -0.06 2.93 -1.43 | 0.00 0.02 0.00 | 0.00 0.00 | -1.40 -1.40", "O12 | 0.01 2.94 1.26 | 0.02 0.03 0.03 | 0.01 0.00 | -1.38 -1.38", "Zr1 | -1.58 -1.20 -2.74 | -0.07 0.02 0.11 | 0.00 0.00 | 2.71 2.71", "Hf1 | -4.06 -1.19 0.01 | 0.12 -0.01 -0.09 | 0.00 0.00 | 2.77 2.77", "O13 | -0.03 -2.15 -3.92 | 0.00 -0.02 0.02 | 0.00 0.00 | -1.39 -1.39", "O14 | -2.88 -2.50 -1.31 | -0.03 -0.17 -0.04 | 0.32 0.00 | -1.19 -1.38", "O15 | -5.37 -2.18 1.25 | 0.03 0.02 -0.03 | 0.00 0.00 | -1.39 -1.39", "Zr2 | -4.30 -3.53 -2.62 | 0.02 0.00 0.00 | 0.02 0.00 | 2.73 2.73"]}, "curves_in_HSE06": {"columns": "x | Q in u½Å | the cell's energy in eV above its own minimum, of Sc_Hf–Sr_Hf(0) | of Sc_Hf–Sr_Hf(-1). Brackets mark a point that the curve leaves out, as one charge's electrons are changing their state there or before it, and a dash one that wasn't obtained.", "points": ["-1.40 | -4.38 | 2.608 | (7.720)", "-1.05 | -3.28 | 1.414 | 5.776", "-0.70 | -2.21 | 0.615 | 3.984", "-0.36 | -1.14 | 0.157 | 2.520", "0.00 | 0.00 | 0.000 | 1.334", "0.25 | 0.79 | 0.068 | 0.743", "0.50 | 1.57 | 0.258 | 0.327", "0.75 | 2.36 | 0.538 | 0.081", "1.00 | 3.14 | (0.819) | 0.000", "1.33 | 4.17 | (0.998) | 0.137", "1.69 | 5.29 | – | 0.597", "2.05 | 6.44 | – | 1.398", "2.44 | 7.66 | – | 2.597"]}, "host_crystal": {"primitive_cell_Å": ["0.0000 5.0511 0.0000", "-0.0077 0.0000 5.0781", "5.2654 0.0000 -0.0080"], "supercell_matrix": [[-2, 1, -1], [1, -2, -1], [-1, -2, 1]], "nearest_image_Å": 12.5, "means_over_directions_in_r²SCAN": {"optical_permittivity": 4.88, "static_permittivity": 23.6, "mean_longitudinal_optical_phonon_meV": 83}, "masses_of_one_band_and_valley_in_HSE06": {"electron": {"density_of_states": 1.8, "harmonic_mean": 1.8}, "hole": {"density_of_states": 2.5, "harmonic_mean": 1.7}}}, "notes_on_the_results": {"notes_with_values_in_HSE06_unless_they_name_another_method": ["The search for starts, in HSE06 or r²SCAN, met a state well under its own lowest Sc_Hf–Sr_Hf(0), at this charge or another, in which the host had rearranged further or another defect had formed. That state wasn't taken as a start.", "This Sc_Hf–Sr_Hf(-1) lies 0.03 eV above the lowest that was found at that charge. The level between the two charges' lowest states is at 0.88 eV from the valence band's edge."]}, "run_times": ["HSE06 relaxation and search for lower electronic states in our DFT code, 3 runs (144 atoms): 29 to 40 s each on one H100.", "HSE06 in our DFT code: both charges' relaxations, the points of both curves, and the searches for lower electronic states (144 atoms): 247 s on one H100.", "HSE06 relaxation of the perfect supercell, and band edges in the primitive cell, in our DFT code (144 atoms): 24 s on one H200.", "HSE06 electron–phonon couplings with the band edges in our DFT code (144 atoms): 138 s on one H100.", "DD-r²SCAN in our DFT code: both charges' relaxations, the points of both curves, and the searches for lower electronic states (144 atoms): 265 s on one H100.", "DD-r²SCAN relaxation of the perfect supercell, and band edges in the primitive cell, in our DFT code (144 atoms): 24 s on one H200.", "HISS in our DFT code: both charges' relaxations, the points of both curves, and the searches for lower electronic states (144 atoms): 346 s on one H100.", "HISS relaxation of the perfect supercell, and band edges in the primitive cell, in our DFT code (144 atoms): 34 s on one H200.", "r²SCAN in our DFT code: both charges' relaxations, the points of both curves, and the searches for lower electronic states (144 atoms): 1,585 s on 32 vCPUs (Intel Xeon Platinum 8488C).", "r²SCAN relaxation of the perfect supercell, and band edges in the primitive cell, in our DFT code (144 atoms): 17 s on 32 vCPUs (AMD EPYC)."]}